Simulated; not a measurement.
{"formula": "LaSb3O9", "space_group": "Cmcm", "property": "point defect", "of": {"defect": "interstitial H"}, "method": {"name": "DD-RSH-CAM supercell at one k-point, with the atoms held where r²SCAN left them after a search in PBEsol, and corrected for its size", "program": "VASP 6.6.1, with our DFT code for the band gap and the permittivities, and pydefect 0.10.1 for the correction", "known_error": "This sort of defect wasn't checked systematically, but donors' levels deeper than 0.1 eV were 0.4 eV from measured ones on average, and anion vacancies' 0.2 eV."}, "notes": ["Charges from +1 to −1 were calculated, in a supercell of 104 atoms whose images lie 11.0 Å apart. There, at one mean-value k-point, away from Γ, VASP relaxed eleven defect structures with PBEsol, and then, with r²SCAN, the best at each charge that the defect held. A relaxation stops, often at its first step in the second functional, once it is predicted to gain under 4 meV more in the first or 8 meV in the second, and that gain is counted. One that runs out of steps may have up to 50 meV left. The size correction (after Kumagai and Oba) uses a static permittivity of 12.7 to 19.9 by axis.", "VASP then ran DD-RSH-CAM on three of the defect's structures and on the perfect cell, with the atoms held. Those are the states that were stable in r²SCAN or might become so, and the hybrid hasn't tested any other charge. The valence-band top is the perfect cell's highest level, moved by r²SCAN's step from its k-point to the true top, and the gap of 5.1 eV is DD-RSH-CAM's by our DFT code. These values leave out spin–orbit coupling, which hardly changes the ground state's gap. DD-RSH-CAM's share of exact exchange falls from 100% at short range to 26% at long range, which is the inverse of the crystal's electronic permittivity, and is half way between at 0.3 Å.", "Only its likeliest places were calculated, so a lower one may have been missed. Only the nearest neighbours are listed, so longer bonds may be left out.", "In our tests on nine oxides of Zn, Cd or main-group metals, DD-RSH-CAM's gap was always wider than the measured one, by 0.7 eV on average. So this gap may be too wide, and levels may lie nearer one edge or both than is given.", "The remaining notes are on the crystal's structure and ground state.", "The gap in r²SCAN is typically 20 to 30% too narrow, by our tests."], "caution": "Some of these results are doubtful; see the notes after them.", "structure": {"cell": {"a": 6.556, "b": 8.894, "c": 11.816}, "sites": [["La", "4c", 0, 0.2552, 0.25], ["Sb", "4a", 0, 0, 0], ["Sb", "8f", 0, 0.3783, 0.5917], ["O", "4c", 0, 0.5607, 0.25], ["O", "8f", 0, 0.1638, 0.6151], ["O", "8f", 0, 0.3961, 0.074], ["O", "16h", 0.196, 0.112, 0.0984]], "relaxed_in": "r²SCAN", "starting_structure": "a measured one from the Crystallography Open Database"}, "values": {"host_band_gap_eV": 5.06, "stable_charges": [1, 0], "further_charges_may_be_stable": true, "transition_levels": [{"charges": "+1/0", "above_valence_band_eV": null, "below_conduction_band_eV": null}]}, "ground_state": {"method": "r²SCAN", "program": "our DFT code", "energy_above_hull_meV_per_atom": 0, "magnetic_order": "none"}, "notes_on_the_results": {"notes": ["As the Fermi level rises through the gap, the defect's charge goes from +1 to 0. (+1/0) isn't settled: at a charge of 0, the study in r²SCAN, with self-interaction taken out, traps its electron, and the hybrid binds it less than that study does, and by under 0.6 eV if at all, on a structure from that study. It isn't known whether the defect can turn negative.", "Counting from the valence-band top, the study from r²SCAN's energies, in HSE06's gap of 3.5 eV, has (+1/0) at 3.20 eV. That puts (+1/0) 0.32 eV below HSE06's conduction-band bottom. That study's energy at a charge of 0 isn't plain r²SCAN's, whose self-interaction tends to spread a carrier. The trapped electron's energy is taken from its orbital, as calculated in the same structure without that carrier. Not all of that study's levels are settled.", "At a charge of +1, it has 1 O at 0.98 Å.", "With self-interaction taken out, the study in r²SCAN traps an electron 0.32 eV from the conduction-band bottom, at a charge of 0. Methods can differ by half an eV or more on such a carrier, even on one structure.", "These further numbers aren't settled. A state at a charge of 0 isn't counted, since a carrier is bound less than in r²SCAN with its self-interaction taken out. If it is counted, then by DD-RSH-CAM's own states, at +1, 0 and −1, (+1/0) lies 0.06 eV below the conduction-band bottom.", "No starting structure put a second electron into the first one's distortion, so a state with two may lie lower than any here, which would deepen its level or add one.", "The remaining notes are on the crystal's structure and ground state.", "The crystal's relaxation began in space group P2_1/m with 26 atoms in the primitive cell, and ended within 0.03 Å of the higher symmetry of space group Cmcm."]}, "run_times": {"this_property": ["Our DFT code, r²SCAN DFPT permittivity and Born charges with their ground state (26 atoms, 48 k-points, further k-points of its own for the field's response): 70 s on 16 vCPUs (AMD EPYC).", "Our DFT code, RPA@r²SCAN dielectric matrix at one q-point with its ground state (26 atoms, 3 k-points, 1,437 empty bands, 150 eV screening cutoff): 53 s on 16 vCPUs (AMD EPYC).", "Our DFT code, DD-RSH-CAM single point (26 atoms, 24 k-points): 2.7 min on 16 vCPUs (AMD EPYC).", "Our DFT code, r²SCAN single point (26 atoms, 24 k-points): 29 s on 4 vCPUs (Intel Xeon).", "Our DFT code, r²SCAN single point (26 atoms, 120 k-points): 14 s on 16 vCPUs (AMD EPYC).", "Our DFT code, HSE06 single point (26 atoms, 24 k-points): 1.8 min on 16 vCPUs (AMD EPYC).", "Our DFT code, r²SCAN single point with band energies (26 atoms, 72 k-points, bands at 4 k-points): 9 s on 16 vCPUs (AMD EPYC).", "Our DFT code, r²SCAN DFPT Γ-point phonons, permittivity and Born charges with their ground state (26 atoms, 48 k-points, further k-points of its own for the field's response): 2.1 min on 16 vCPUs (AMD EPYC).", "pydefect, finite-size charge corrections, 18 runs: 2 to 6 s each on 4 vCPUs, summing to 43 s.", "Its runs, timed or not, include those on the perfect crystal, and the semilocal search for the defect's structures."]}}